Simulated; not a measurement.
{"formula": "Ba8EuB6N12", "space_group": "Pm-3m", "property": "band gap", "method": {"name": "HSE06, without phonons or spin–orbit coupling", "program": "our DFT code", "known_error": "In our tests on three rock-salt chalcogenides of divalent europium, HSE06's gap was 1 to 1.5 eV narrower than the measured one, and we have no test on its other compounds."}, "notes": ["Whether the gap is direct is left open, since the calculated cell is nearly 2 copies of a smaller one, whose bands it folds together.", "With divalent europium this gap depends on the code: VASP's is usually about 0.3 eV narrower than our DFT code's.", "HSE06 with spin–orbit coupling isn't set up here for magnets.", "The remaining notes are on the crystal's structure and ground state.", "r²SCAN can make the volume of a compound of divalent Eu 5% too small.", "r²SCAN puts europium's filled 4f states too high, so the real gap may be much wider than r²SCAN's.", "r²SCAN can choose the wrong magnetic order, or give one to a crystal that really has none."], "caution": "The crystal's structure or ground state is in some doubt; see the notes after the results.", "structure": {"cell": {"a": 7.956}, "sites": [["Ba", "8g", 0.2619, 0.2619, 0.2619], ["Eu", "1a", 0, 0, 0], ["B", "3c", 0, 0.5, 0.5], ["B", "3d", 0.5, 0, 0], ["N", "6e", 0.3299, 0, 0], ["N", "6f", 0.1683, 0.5, 0.5]], "relaxed_in": "r²SCAN", "starting_structure": "a calculated one from the Materials Project"}, "values": {"band_gap_eV": 1.94, "gap_type": null, "least_direct_gap_eV": null, "band_gap_with_spin_orbit_eV": null}, "ground_state": {"method": "r²SCAN", "program": "our DFT code", "energy_above_hull_meV_per_atom": 0, "band_gap_eV": 0.56, "magnetic_order": "ferromagnetic", "kind_of_order_is_decided_in_this_method": false}, "notes_on_the_results": {"notes": ["The remaining notes are on the crystal's structure and ground state.", "The magnetic order is undecided, since the lowest states are too close to rank with confidence. The spins lie 8.0 Å or more apart and hardly couple, so they would be paramagnetic at all but the lowest temperatures."]}, "run_times": {"this_property": ["Our DFT code, HSE06 single point with band energies (27 atoms, 3×3×3 k-mesh, bands at 3 k-points, spin-polarised): 67 s on 16 vCPUs (Intel Xeon)."]}}